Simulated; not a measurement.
{"formula": "In3Ga2F9", "space_group": "R-3c", "property": "band gap", "method": {"name": "HSE06, without phonons or spin–orbit coupling, but for the values that name the coupling", "program": "dft"}, "notes": ["HSE06's band edges were sought on its k-mesh, at points where the ground state's bands lie at or near their edges, and where its own levels pointed to a narrower gap. So a place that symmetry doesn't fix is usually taken from those bands, and is only rough.", "Coordinates of k are in the reciprocal axes of the conventional cell."], "structure": {"cell": {"a": 10.556, "c": 14.336}, "sites": [["In", "18e", 0.3772, 0, 0.25], ["Ga", "12c", 0, 0, 0.1531], ["F", "18e", 0.8652, 0, 0.25], ["F", "36f", 0.0165, 0.1603, 0.0912]], "relaxed_in": "r²SCAN", "starting_structure": "a calculated one from the Alexandria database"}, "values": {"band_gap_eV": 4.23, "gap_type": "indirect", "valence_top_at": "Γ", "conduction_bottom_at": "near k = (0, 0, 1)", "least_direct_gap_eV": 4.33, "least_direct_gap_at": "near k = (0, 0, 0.93)", "band_gap_with_spin_orbit_eV": 4.21}, "ground_state": {"method": "r²SCAN", "program": "dft", "energy_above_hull_meV_per_atom": 67, "band_gap_eV": 3.62, "magnetic_order": "none"}, "notes_on_the_results": {"notes": ["The gap with spin–orbit coupling is HSE06's, less the 0.02 eV that the coupling takes from the gap in r²SCAN on this structure."], "on_the_method": {"known_error": "In our tests on ten ionic halides to which it gave 4 to 6 eV, HSE06 was 1.1 to 2.6 eV narrower than the measured band gap."}}, "run_times": {"this_property": ["HSE06 single point with band energies (28 atoms, 3×3×3 k-mesh, bands at 4 k-points): 55 s on 16 vCPUs (AMD EPYC).", "r²SCAN+SOC single point with band energies (28 atoms, 3×3×3 k-mesh, with a search for the band edges over many further k-points): 13 s on 16 vCPUs (AMD EPYC).", "Together these used 18 vCPU-minutes.", "Of these, the runs added for a study of the band edges with spin–orbit coupling (methods run: r²SCAN+SOC) used 3.5 vCPU-minutes.", "A calculation may also rest on runs that weren't added for it."]}}